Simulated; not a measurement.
{"formula": "Li3Ce2AgS6", "space_group": "C2/m", "property": "Bader charges", "method": {"name": "r²SCAN, with Bader's analysis of the density", "program": "our DFT code", "known_error": "In our tests on over 100 crystals, our DFT code's and VASP's mean charges of an element differed by 0.01 e in the median, and by about 0.3 e at most, in perchlorates, where our DFT code's match a calculation with all the electrons."}, "notes": ["Sites are numbered by element in the order of the structure's list, and are given only where an element's atoms differ by 0.05 e or more.", "A Bader charge is not an oxidation state: in a salt it's usually smaller, and in an alloy it also counts how the atoms share the space.", "Our own script averages the atoms' charges, and gives any maximum of the density on a bond between two like atoms of a non-metal or metalloid to those atoms.", "The remaining notes are on the crystal's structure and ground state.", "r²SCAN leaves the 4f electron of trivalent Ce at the Fermi level, which can make an insulator a metal. A partly filled 4f shell has several states in r²SCAN, and a calculation can end in one that is up to 0.1 eV per atom above the lowest.", "r²SCAN puts Cu's and Ag's filled d levels too high, so such a compound's gap is typically 0.6 to 1.1 eV too narrow, and can close."], "caution": "The crystal's structure or ground state is in some doubt; see the notes after the results.", "structure": {"cell": {"a": 16.544, "b": 3.998, "c": 7.593, "beta": 104.33}, "sites": [["Li", "2a", 0, 0, 0], ["Li", "4i", 0.3377, 0, 0.678], ["Ag", "2c", 0, 0, 0.5], ["Ce", "4i", 0.3461, 0, 0.1936], ["S", "4i", 0.1687, 0, 0.0693], ["S", "4i", 0.1708, 0, 0.5767], ["S", "4i", 0.4943, 0, 0.7541]], "relaxed_in": "r²SCAN", "starting_structure": "a calculated one from the Alexandria database"}, "values": {"mean_charges_e": {"Li": 0.91, "Ag": 0.47, "Ce": 1.94, "S": -1.18}, "charges_of_unlike_sites_e": {"S1": -1.24, "S2": -1.17, "S3": -1.13}, "mean_basin_volumes_Å3": {"Li": 3.9, "Ag": 18.4, "Ce": 18.2, "S": 29.5}}, "ground_state": {"method": "r²SCAN", "program": "our DFT code", "energy_above_hull_meV_per_atom": 37, "magnetic_order": "none"}, "notes_on_the_results": {"notes": ["The remaining notes are on the crystal's structure and ground state.", "Its Ce comes out tetravalent, with no moment, which is doubtful in a compound without N, O, F or Cl: in our tests Ce was trivalent in all 30 such compounds that had a gap and a measured structure, though most of their formulas ask for that. So the real crystal, if it exists, may have moments on Ce, and then a narrower gap or none, whatever the method's usual error."]}, "run_times": {"this_property": ["Our DFT code, r²SCAN single point with Bader charges (12 atoms, 160 k-points): 93 s on 4 vCPUs (Intel Xeon)."]}}